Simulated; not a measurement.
{"step": "TiF4* + AlI2* → AlFI2* + TiF3*", "face": "Al₃Ti(110)", "about": "Part of a network of reactions for the thermal atomic layer deposition of Al3Ti on itself. The slab was cut from the crystal at rev-vdW-DF2's lattice (a = 3.833, c = 8.610 Å), and is 8.1 Å thick, with its lowest 57% of atoms held and Al outermost. In rev-vdW-DF2 it had the lowest surface energy of 23 endings of 9 low-index faces that aren't polar, each in its smallest cell, at chemical potentials midway between those of the film's equilibria with its two neighbouring solids. In rev-vdW-DF2's tests of this slab with Cl, CO and an adatom, a finer k-mesh than the energies' moved an energy of adsorption by up to 0.03 eV (1.9%), a wider cell (where the site was the same) by 0.007 eV (0.5%), and more held layers by 0.07 eV (4.5%), where the percentages are of those energies' mean size.", "method": "Plane-wave PAW DFT in our DFT code. rev-vdW-DF2 made the structures and vibrations, from starts that learned potentials proposed, and r²SCAN+rVV10, optB88-vdW and RPBE are single points on those structures. optB88-vdW is close kin to rev-vdW-DF2, so their agreement shows little, and RPBE has no dispersion, so it binds large fragments too weakly. A star marks what is adsorbed. Each fragment is alone in its cell on a clean face, where a film that grows is crowded and rough. Energies are electronic, with no zero-point energy unless they say so. The slab is Al66Ti18, with its lowest 48 atoms held, in a cell of 1.40 nm² by 25 Å, with a dipole correction. Its k-mesh is 2×2 shifted for structures and 3×3 shifted for energies, which are extrapolated from a Gaussian smearing of 0.2 eV. Each energy had a search for lower electronic states. rev-vdW-DF2's also tested for a magnet, and the other methods have spin only where it found one. Wavenumbers are with the slab held still, so by the reduced mass the stretch of a bond to one of its atoms is too low, by up to about half where that atom is much the lighter. Reactants and products are each at their lowest found, and apart, from runs that aren't among those timed here. For a metal complex that any cycle doses, a whole silane, H2, O2, O3 and N2O, that is only among the forms in which it lands from the gas. Atoms count as bonded within 1.22 times the sum of their covalent radii plus 0.1 Å, and hollows of different stacking aren't told apart.", "search": "The learned potential PET-MAD began 18 scans and 40 guesses with the bonds half made, and refined the lowest, which it also tried at 24 other places. Another learned potential climbed from 32 copies of the lowest tops. DFT tried 1 of the lowest paths, and a lower one may exist. Moves between sites and conformers are taken to be faster than the step. One calculator jumped between all these structures, which is the likely cause of any warning on its trajectory's energy.", "known_errors": ["Against 15 barriers of small molecules on Ru, Rh, Ir and NiAl, derived from measurements (three are those of functionals that match molecular beams, one of them RPBE), the mean absolute error was 0.41 eV (46% of the mean size) in rev-vdW-DF2, 0.50 (55%) in r²SCAN+rVV10, 0.35 (39%) in optB88-vdW and 0.16 (18%) in RPBE. On average rev-vdW-DF2 put the 7 from the gas 0.56 eV (77%) too low, the 5 splittings on the surface 0.29 eV (31%) too low and the 3 recombinations 0.28 eV (22%) too high. In rev-vdW-DF2, 29 differences between them of over 0.2 eV (0.87 on average) were 58% off, and 86% had the right sign. So rev-vdW-DF2 missed our pass mark (0.2 eV and 25%, with differences under 50% off and 85% right in sign). RPBE met it. Trends between faces are barely tested. No measured case had a halogen, a precursor or a large ligand, or was on Mo or a silicide.", "In all 26 whole reactions that were checked against tabulated enthalpies (of metal halides, carbonyls and RuO₄), all four methods put the way from the gaseous precursor to the film too far uphill, by a mean 1.6 to 1.9 eV a molecule (47% to 57% of the mean size). Their spread doesn't show this error, and how it's shared among the steps is unknown.", "A random 162 steps were searched again on PET-MAD alone, about three times as hard and from another seed. In rev-vdW-DF2 its top was over 0.1 eV lower (about 14% of a typical barrier) in 24, and that much higher in 11. Only 10 of the lower ones were converged saddles that lead to the products, and those were at most 0.5 eV lower.", "As a test of the program alone, VASP made r²SCAN+rVV10 single points on the same structures for 1099 steps of smaller fragments without spin. Its barriers differed from our DFT code's by a mean 0.004 eV (0.6% of their mean size), and by at most 0.03."], "outcome": "The top is a saddle that was converged on DFT's forces, with a negative curvature along its mode. DFT relaxations from its two sides gave the structures before and after it. Those could stop at 0.05 eV/Å, so either may be a shelf and no true minimum.", "top_above_the_reactants_eV": {"rev-vdW-DF2": 0.66, "r²SCAN+rVV10": 0.7, "optB88-vdW": 0.64, "RPBE": 0.68, "range": "0.06 eV, 9% of their mean size (0.06 eV without RPBE)"}, "reaction_energy_eV": {"rev-vdW-DF2": 0.5, "r²SCAN+rVV10": 0.4, "optB88-vdW": 0.49, "RPBE": 0.46, "range": "0.10 eV, 22% of their mean size (0.10 eV without RPBE)", "signs": "agree"}, "rates": {"about": "By transition-state theory, at kT/h over the highest in free energy of the top and the two sides, with no tunnelling, diffusion or count of equivalent paths. Where two fragments meet, a constant is per site, and is to be multiplied by both coverages. The adsorbate's atoms vibrate harmonically on a rigid slab, with imaginary modes and those under 50 cm⁻¹ raised to that, which understates the entropy of what is loosely bound.", "°C": [200, 300, 400], "forward": {"rev-vdW-DF2_zero_point_change_to_the_top_eV": -0.03, "rev-vdW-DF2_prefactor_over_the_top_at_300_°C_per_s": "8.8e+12", "log10_rate_constant_per_s": {"rev-vdW-DF2": [6.2, 7.4, 8.2], "r²SCAN+rVV10": [5.7, 7.0, 7.9], "optB88-vdW": [6.3, 7.5, 8.4], "RPBE": [5.9, 7.2, 8.1], "range": [0.6, 0.5, 0.5], "range_without_RPBE": [0.6, 0.5, 0.5]}}, "backward": {"rev-vdW-DF2_zero_point_change_to_the_top_eV": -0.01, "rev-vdW-DF2_prefactor_over_the_top_at_300_°C_per_s": "5.0e+12", "log10_rate_constant_per_s": {"rev-vdW-DF2": [11.1, 11.4, 11.6], "r²SCAN+rVV10": [9.6, 10.2, 10.6], "optB88-vdW": [11.2, 11.4, 11.6], "RPBE": [10.4, 10.9, 11.1], "range": [1.6, 1.2, 1.0], "range_without_RPBE": [1.6, 1.2, 1.0]}}}, "in_rev-vdW-DF2": {"apart": {"TiF4*": "Ti to 4 Al and 1 Ti; F to 1 Al (×4)", "AlI2*": "Al to 4 Al and 1 Ti; I to 1 Al (×2)", "AlFI2*": "Al to 4 Al and 1 Ti; F to 1 Al; I to 1 Al (×2)", "TiF3*": "Ti to 4 Al and 1 Ti; F to 1 Al (×3)"}, "along_the_path": {"before": {"eV_against_the_top_on_the_structures_mesh": -0.62, "parting_Ti1–F3_Å": 2.0, "forming_F3–Al6_Å": 3.38, "bonded": "Ti to 4 Al and 1 Ti; F to 1 Al (×4); Al to 4 Al and 1 Ti; I to 1 Al (×2)"}, "top": {"eV_against_the_top_on_the_structures_mesh": 0.0, "parting_Ti1–F3_Å": 2.75, "forming_F3–Al6_Å": 2.12, "bonded": "Ti to 4 Al and 1 Ti; F to 1 Al (×4); Al to 4 Al and 1 Ti; I to 1 Al (×2)"}, "after": {"eV_against_the_top_on_the_structures_mesh": -0.06, "parting_Ti1–F3_Å": 3.31, "forming_F3–Al6_Å": 1.88, "bonded": "Ti to 4 Al and 1 Ti; F to 1 Al (×4); Al to 4 Al and 1 Ti; I to 1 Al (×2)"}}, "at_the_top": {"bonds_to_the_slab_Å": {"Ti1–Ti(s)": [2.62], "Ti1–Al(s)": [2.86, 2.86, 2.88, 2.94], "F2–Al(s)": [1.92], "F3–Al(s)": [1.86], "F4–Al(s)": [1.89], "F5–Al(s)": [1.88], "Al6–Ti(s)": [2.67], "Al6–Al(s)": [2.72, 2.87, 3.01, 3.17], "I7–Al(s)": [2.98], "I8–Al(s)": [3.0]}, "own_bonds_Å": {"Ti1–F2": 1.97, "Ti1–F4": 1.98, "Ti1–F5": 1.97, "F3–Al6": 2.12, "Al6–I7": 2.65, "Al6–I8": 2.66}, "bader_charge_e": -2.59, "bader_charges_e": {"Ti1": 1.23, "F2": -0.84, "F3": -0.96, "F4": -0.84, "F5": -0.84, "Al6": 1.04, "I7": -0.7, "I8": -0.68}, "work_function_eV": {"clean": 4.3, "with_it": 4.59}, "d_band_centre_of_the_bonded_atoms_when_clean_eV": 1.23, "largest_move_of_a_slab_atom_Å": 0.13, "wavenumbers_cm-1": "150i 23 31 38 60 68 96 113 127 139 152 156 193 200 218 266 275 292 313 317 388 428 439 491", "structure_Å": "Ti1 0.00 0.00 1.36; F2 -1.40 -1.30 1.83; F3 -1.41 2.33 1.74; F4 1.18 1.51 1.84; F5 1.27 -1.44 1.82; Al6 -2.59 4.05 1.40; I7 -1.31 5.76 2.97; I8 -4.46 2.89 2.89; Ti(s) -0.05 0.01 -1.25; Al(s) -1.48 -2.12 0.10; Al(s) 1.38 2.16 0.07; Al(s) 1.37 -2.16 0.08; Al(s) -1.41 2.12 -0.10; Ti(s) -2.77 4.28 -1.25; Al(s) -1.38 6.47 0.08; Al(s) -4.20 2.13 0.00; Al(s) -4.13 6.43 -0.02"}}, "doubts": ["Some of these results are doubtful; see the notes after them."], "notes_on_the_results": {"doubts": ["TiF3* has a moment in r²SCAN+rVV10 that differs from rev-vdW-DF2's by over 2 μB, so that energy may include the slab's own magnetism."]}, "run_times": ["a search for a fragment's poses with the learned potential PET-MAD (89 atoms): 712 s on 16 vCPUs (Intel Xeon).", "a search for a step's saddles with the learned potential PET-MAD (92 atoms): 1,008 s on 16 vCPUs (AMD EPYC).", "rev-vdW-DF2 search for a saddle and its ends in our DFT code, with the learned potential PET-MAD choosing the steps (92 atoms): 231 s on 16 vCPUs (AMD EPYC).", "rev-vdW-DF2 relaxation of a slab in our DFT code (84 atoms): 22 s on 16 vCPUs (AMD EPYC).", "rev-vdW-DF2 single point on a slab in our DFT code, with a search for lower electronic states, 3 runs (84 to 92 atoms): 16 to 255 s each on 16 vCPUs (AMD EPYC, Intel Xeon).", "r²SCAN+rVV10 single point on a slab in our DFT code, with a search for lower electronic states, 2 runs (84 to 92 atoms): 87 to 225 s each on 16 vCPUs (AMD EPYC, Intel Xeon).", "optB88-vdW single point on a slab in our DFT code, with a search for lower electronic states, 2 runs (84 to 92 atoms): 23 to 38 s each on 16 vCPUs (AMD EPYC).", "RPBE single point on a slab in our DFT code, with a search for lower electronic states, 2 runs (84 to 92 atoms): 21 to 54 s each on 16 vCPUs (AMD EPYC).", "searches for saddles and their ends with a learned potential, and not DFT (92 atoms): 25 s on one shared H100.", "rev-vdW-DF2 force constants of an adsorbate by finite differences in our DFT code, 2 runs (92 atoms): 388 to 1,475 s each on 16 vCPUs (Intel Xeon)."]}